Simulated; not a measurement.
{"formula": "K3Cu3Ta2S8", "space_group": "C2/c", "property": "spin–orbit splittings at the band edges", "method": {"name": "r²SCAN with spin–orbit coupling", "program": "dft", "known_error": "In our tests on 11 semiconductors with no atom heavier than tellurium, r²SCAN's split-off energies were typically 5% under the measured ones (in Carrier and Wei, arXiv:cond-mat/0403409), while its gaps are usually too narrow, and its spin splittings have had only one test against measurement (Sakano et al., arXiv:1205.3005)."}, "notes": ["The bands, and so the gap, were made self-consistent with spin–orbit coupling, with no atom moved.", "The crystal has an inversion, which with time reversal keeps every level twofold, so no band's spins are split.", "Coordinates of k are in the reciprocal axes of the conventional cell.", "The remaining notes are on the crystal's structure and ground state.", "r²SCAN+rVV10 puts Cu's and Ag's filled d levels too high, so such a compound's gap is typically 0.6 to 1.1 eV too narrow, and can close."], "values": {"r²SCAN_gap_without_the_coupling_eV": 2.4, "r²SCAN_gap_with_the_coupling_eV": 2.36, "valence_top_at": "near k = (0, 0.5, 0)", "conduction_bottom_at": "zone-boundary point k = (1, 0, 0)", "valence_spin_splitting_meV": 0, "valence_spin_splitting_coefficient_α_eV_Å": 0, "conduction_spin_splitting_meV": 0, "conduction_spin_splitting_coefficient_α_eV_Å": 0}, "structure": {"cell": {"a": 23.325, "b": 5.51, "c": 14.196, "beta": 121}, "sites": [["K", "4a", 0, 0, 0], ["K", "8f", 0.1898, 0.4669, 0.0932], ["Cu", "4e", 0, 0.7261, 0.25], ["Cu", "8f", 0.1231, 0.2217, 0.2816], ["Ta", "8f", 0.1269, 0.2785, 0.7807], ["S", "8f", 0.038, 0.4837, 0.1591], ["S", "8f", 0.0916, 0.0425, 0.8753], ["S", "8f", 0.1575, 0.0262, 0.6866], ["S", "8f", 0.2125, 0.4727, 0.3929]], "relaxed_in": "r²SCAN+rVV10", "starting_structure": "a calculated one from the Materials Project"}, "ground_state": {"method": "r²SCAN+rVV10", "program": "dft", "energy_above_hull_meV_per_atom": 0, "magnetic_order": "none"}, "notes_on_the_results": {"notes": ["Without the coupling, neither edge is a threefold level that lies clear of the other bands, so no split-off energy is given."]}, "run_times": {"this_property": ["r²SCAN single point (32 atoms, 16 k-points): 27 s on 4 vCPUs (AMD EPYC).", "r²SCAN single point (32 atoms, 60 k-points): 16 s on 16 vCPUs (AMD EPYC).", "r²SCAN single point with band energies, 2 runs (32 atoms, 16 k-points): 39 s (bands at 60 k-points) and 39 s (bands at 47 k-points) on 16 vCPUs (AMD EPYC).", "r²SCAN+SOC single point with band energies (32 atoms, 16 k-points, with a search for the band edges over many further k-points): 51 s on 16 vCPUs (AMD EPYC).", "Together these used 40 vCPU-minutes."]}}